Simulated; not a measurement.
{"formula": "Y2TiNbSi2", "space_group": "P-4m2", "property": "relaxed structure and formation energy", "method": {"name": "r²SCAN", "program": "dft", "known_error": "On alloys and other crystals with few anions or none in our tests, it missed measured formation enthalpies by 0.05 eV per atom and volumes by 1.5% on average. Its competing phases and elements may have used one too. Put on one zero, their energies agreed within 0.13 meV per atom in nine of ten, but about one magnetic run in fifty ended in another state."}, "notes": ["A learned potential took the relaxation's first steps, and DFT finished it. No distortion of lower symmetry was looked for, except any that an order of spins or orbitals brings, so the crystal may be unstable against one.", "The hull is built from a list of measured and predicted phases of these elements, in the same method. Most of those were relaxed by a learned potential and then loosely by DFT, which in a few left the potential's cell as it was.", "In our tests the cohesive energies of 22 transition metals missed by 0.4 eV per atom on average, and a compound carries its elements' errors in proportion.", "The states at the Fermi level are averaged over about 0.1 eV.", "Our list of phases has no other structure of this formula, so none was compared.", "r²SCAN can give a metal moments that are too large, or that the real one lacks, and can choose the wrong order."], "values": {"formation_energy_eV_per_atom": -0.721, "energy_above_hull_meV_per_atom": 8, "cohesive_energy_eV_per_atom": 5.5, "band_gap_eV": 0.0, "states_at_fermi_level_per_eV_per_atom": 0.52, "unenhanced_sommerfeld_coefficient_mJ_per_K2_per_mol_of_atoms": 1.23, "density_g_per_cm3": 5.02, "volume_Å3_per_atom": 20.68, "magnetic_order": "antiferromagnetic", "kind_of_order_is_decided_in_this_method": true, "net_moment_μB_per_formula_unit": 0.0, "dimensions_of_bonding": 3, "is_polar": false, "nearest_neighbours_Å": {"Nb–Si": 2.71, "Ti–Si": 2.71, "Y–Si": 2.96}, "neighbours": {"Y": "5 Si (4 at 2.96 and 1 at 3.22 Å), 2 Ti at 3.36 Å, 2 Nb at 3.36 Å and 4 Y at 3.68 Å", "Ti": "4 Si at 2.71 Å, 4 Nb at 2.83 Å and 4 Y at 3.36 Å", "Nb": "4 Si at 2.71 Å, 4 Ti at 2.83 Å and 4 Y at 3.36 Å", "Si": "2 Ti at 2.71 Å, 2 Nb at 2.71 Å and 5 Y (4 at 2.96 and 1 at 3.22 Å)"}, "lowest_mixture_of_other_formulas": [{"formula": "YNbSi", "space_group": "P4/nmm", "share_of_atoms": 0.5, "formation_energy_eV_per_atom": -0.718, "structure_is_from": "OQMD"}, {"formula": "YTiSi", "space_group": "P4/nmm", "share_of_atoms": 0.5, "formation_energy_eV_per_atom": -0.741, "structure_is_from": "the Materials Project"}], "energy_above_that_mixture_meV_per_atom": 8}, "structure": {"cell": {"a": 4.004, "c": 7.738}, "sites": [["Y", "2g", 0, 0.5, 0.3481], ["Ti", "1a", 0, 0, 0], ["Nb", "1b", 0.5, 0.5, 0], ["Si", "2g", 0, 0.5, 0.764]], "relaxed_in": "r²SCAN", "before_relaxation": {"source": "a calculated one from the Open Quantum Materials Database", "space_group": "P-4m2", "cell": {"a": 4.009, "c": 7.689}, "sites": [["Y", "2g", 0, 0.5, 0.347], ["Ti", "1a", 0, 0, 0], ["Nb", "1b", 0.5, 0.5, 0], ["Si", "2g", 0, 0.5, 0.7603]]}}, "notes_on_the_results": {"notes": ["The formation energy is relative to hcp Y (ferromagnetic in r²SCAN, unlike the real metal; the moments lower it by about 40 meV per atom), ω-Ti (lower in r²SCAN than its usual form), bcc Nb and diamond Si."]}, "run_times": {"relaxation_and_ground_state": ["The learned potential PET-MAD, first guess at the structure, which DFT may not use (6 atoms): 26 s on 4 vCPUs (AMD EPYC).", "r²SCAN single point, 9 runs: from 10 s (6 atoms, 64 k-points, spin-polarised) to 50 s (12 atoms, 196 k-points, spin-polarised, light settings) on 4 vCPUs (AMD EPYC), summing to 4.2 min.", "r²SCAN single point, 3 runs (12 atoms, spin-polarised): from 35 s (192 k-points, light settings) to 39 s (392 k-points) on 16 vCPUs (AMD EPYC), summing to 1.9 min.", "r²SCAN relaxation, 2 runs (spin-polarised, 4 steps): 13 s (6 atoms, 294 k-points) and 52 s (12 atoms, 392 k-points) on 16 vCPUs (AMD EPYC).", "r²SCAN single point with band energies (12 atoms, 392 k-points, bands at 103 k-points, spin-polarised): 49 s on 16 vCPUs (AMD EPYC).", "Together these used 79 vCPU-minutes."]}}